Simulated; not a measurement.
{"material": "Ni₁₃In₉ with Fe on 6 of 13 Ni sites and Al on 4 of 9 In sites", "family": "alloyed compounds of solder joints and wire bonds", "design": {"compound": "Ni13In9", "pad_additive": "Fe", "pad_percent": 50, "solder_additive": "Al", "solder_percent": 50}, "formula": "Ni7Fe6In5Al4", "started_from": "a structure of the plain compound from a list of calculated crystals, which a learned potential may have relaxed", "space_group_of_that_start": "C2/m", "method": "r²SCAN, at 0 K, with the cell and atoms relaxed and without spin–orbit coupling", "check_against_measurements": {"summary": "For plain compounds the change of volume passed its check against diffraction, where differences between two missed by 1.6 percentage points (root mean square, 106 crystals), or 2.1 for those of Fe and Co (19). So did an additive's effect on it in alloys without Fe or Co, missing by 0.8 in 10 series. The heat was compared with calorimetry on 52 crystals, and on 11 additions, whose effects it missed by 3.7 kJ for each mole of atoms, against a bar of 2.5, and the energy above rivals is unchecked.", "properties": {"change of volume": {"bar": "missed, with an error in an additive's effect of 1.01 percentage points in alloys with Fe or Co, the only ones that missed, against a bar of 1 and 1.7 for predicting no change", "least_change_taken_as_resolved": "2.2 percentage points"}, "heat of reaction": {"bar": "missed, with an error in a change of 11 kJ for each mole of atoms, against a bar of 8 and 27 for predicting no change", "least_change_taken_as_resolved": "11.1 kJ/mol of atoms"}}}, "warnings": "The compound is in the lowest of the ordered structures that were tried, which isn't always the one that is known, and it may form only when hot or under pressure. Most measured compounds of Cu, Ni, Fe and Co give out more heat than is calculated, so a positive heat needn't mean that one doesn't form. The rivals are the elements and a list of binary compounds, calculated in the same way, with no solid solutions or ternary compounds. Phonons aren't tested.", "volume_change_on_forming_from_the_solid_elements_percent": -9.46, "heat_of_formation_kJ_per_mole_of_atoms": -15.2, "energy_above_its_rivals_kJ_per_mole_of_atoms": 16.0, "rivals_lowest_mixture_by_shares_of_the_atoms": {"Fe": 0.273, "Ni2In3": 0.273, "Ni3In7": 0.091, "NiAl": 0.364}, "largest_move_of_an_atom_on_relaxing_angstrom": 0.35, "largest_strain_of_the_cells_shape_percent": 1.8, "passes_the_test_of_stability": false, "test_of_stability": "On relaxing, no atom moves by over 0.6 Å and the cell's shape strains by at most 12%. The crystal also lies at most 5 kJ for each mole of atoms above its rivals, or, if the compound without additives already lies above its own rivals, at most 5 kJ more than that.", "volume_cubic_angstrom_per_atom": 13.961, "density_g_per_cm3": 7.72, "structure_before_relaxing": {"cell_angstrom": [[6.4845, 0.0, 0.0], [-1.4045, 6.3306, 0.0], [-2.5457, -3.1607, 7.1449]], "symbols": ["Al", "In", "Al", "Al", "Al", "In", "In", "In", "In", "Fe", "Fe", "Ni", "Ni", "Fe", "Fe", "Ni", "Ni", "Fe", "Ni", "Fe", "Ni", "Ni"], "fractional_positions": [[0.02188, 0.75256, 0.1928], [0.55794, 0.82403, 0.38197], [0.95373, 0.71295, 0.66668], [0.44024, 0.17093, 0.1928], [0.04627, 0.28705, 0.33332], [0.5, 0.5, 0.0], [0.97812, 0.24744, 0.8072], [0.55976, 0.82907, 0.8072], [0.44206, 0.17597, 0.61803], [0.2183, 0.45364, 0.1564], [0.5, 0.5, 0.5], [0.22005, 0.45583, 0.67587], [0.70276, 0.93809, 0.1564], [0.77995, 0.54417, 0.32413], [0.23508, 0.73508, 0.5], [0.241, 0.73935, 0.98035], [0.29724, 0.06191, 0.8436], [0.759, 0.26065, 0.01965], [0.7817, 0.54636, 0.8436], [0.76492, 0.26492, 0.5], [0.0, 0.0, 0.0], [-0.0, -0.0, 0.5]]}, "structure_after_relaxing": {"cell_angstrom": [[6.5601, 0.0103, -0.0155], [-1.4109, 6.5271, 0.0616], [-2.5977, -3.197, 7.1483]], "symbols": ["Al", "In", "Al", "Al", "Al", "In", "In", "In", "In", "Fe", "Fe", "Ni", "Ni", "Fe", "Fe", "Ni", "Ni", "Fe", "Ni", "Fe", "Ni", "Ni"], "fractional_positions": [[0.00883, 0.78164, 0.1885], [0.5553, 0.83806, 0.37568], [0.96481, 0.72903, 0.68767], [0.42152, 0.16342, 0.18324], [0.06649, 0.24847, 0.33682], [0.49341, 0.50797, -0.0019], [0.98359, 0.22297, 0.79556], [0.57156, 0.81379, 0.80419], [0.43731, 0.1818, 0.62157], [0.17806, 0.46763, 0.17247], [0.50383, 0.49435, 0.48131], [0.19191, 0.46796, 0.66133], [0.70581, 0.9716, 0.16247], [0.80621, 0.52999, 0.32977], [0.21346, 0.70687, 0.48286], [0.2411, 0.75124, 0.99893], [0.30842, 0.04638, 0.85093], [0.75968, 0.26316, 0.03032], [0.81038, 0.5382, 0.85183], [0.7725, 0.28929, 0.48828], [0.00891, 0.0078, 0.01013], [-0.00313, -0.02162, 0.48806]]}, "additives_sites": "One ordered arrangement, the lowest that the learned potential PET-MAD found on relaxing candidates. It also gave the starting volume.", "moments_from_a_parallel_start_bohr_magnetons": [-0.03, -0.04, -0.04, -0.04, -0.04, -0.02, -0.02, -0.03, -0.03, 2.74, 2.69, 0.28, 0.15, 2.74, 2.77, 0.08, 0.13, 2.83, 0.16, 2.7, 0.12, 0.26], "run_times": ["search of arrangements with the learned potential PET-MAD (22 atoms): 163 s on 16 vCPUs (AMD EPYC).", "r²SCAN relaxation of the cell, 2 runs (22 atoms): 2,555 to 4,974 s each on 16 vCPUs (Intel Xeon).", "r²SCAN relaxation of the cell, 2 runs (22 atoms): 332 to 3,436 s each on 60 vCPUs (Intel Xeon)."]}